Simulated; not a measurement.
{"formula": "NaAl11O17", "space_group": "P6_3/mmc", "property": "the elastic constants, and the bulk, shear and Young's moduli, in HSE06+D3", "method": {"name": "small strains in HSE06, starting from the crystal as relaxed in HSE06+D3", "program": "dft", "run_in": "HSE06+D3", "as_run": ["The DFT code strained the relaxed crystal in HSE06+D3. Its stresses are corrected for a coarse k-mesh by runs of r²SCAN+rVV10."], "in_general": "The crystal is relaxed in HSE06, with D3 dispersion if its ground state is in HSE06+D3 or has layers, chains or molecules, and strained slightly along each independent direction, in its magnetic order. Each cell's atoms are relaxed on a coarse k-mesh, and r²SCAN's change of stress on a fine one corrects for that, except in magnetic, correlated or nearly gapless insulators. The moduli are Hill's means at 0 K. The DFT code relaxes the crystal and each strained cell's atoms, and gives the stresses. Our own scripts combine them and fit the constants.", "caveats": ["Real β-alumina has extra Na and O, disordered in its conducting planes. This is the ideal NaAl₁₁O₁₇."]}, "notes": ["The DFT code strained the relaxed crystal in HSE06+D3. Its stresses are corrected for a coarse k-mesh by runs of r²SCAN+rVV10."], "values": {"bulk_modulus_in_HSE06+D3_in_GPa": 171, "shear_modulus_in_HSE06+D3_in_GPa": 75, "Young's_modulus_in_HSE06+D3_in_GPa": 195}, "structure": {"cell": {"a": 5.556, "c": 22.392}, "sites": [["Na", "2c", "1/3", "2/3", 0.25], ["Al", "2a", 0, 0, 0], ["Al", "4f", "1/3", "2/3", 0.525], ["Al", "4f", "1/3", "2/3", 0.6754], ["Al", "12k", 0.1673, 0.3346, 0.1068], ["O", "2d", "1/3", "2/3", 0.75], ["O", "4e", 0, 0, 0.1421], ["O", "4f", "1/3", "2/3", 0.0552], ["O", "12k", 0.157, 0.314, 0.5499], ["O", "12k", 0.4964, 0.9928, 0.1461]], "relaxed_in": "HSE06+D3", "starting_structure": "a calculated one from the Materials Project"}, "notes_on_the_results": {"notes": ["Elastic constants in GPa (atoms relaxed under strains of about 1%, x along a and y in the plane of a and b): C₁₁ = 358, C₁₂ = 139, C₁₃ = 73.2, C₃₃ = 281, C₄₄ = 38.9.", "A polycrystal, by Hill's mean: bulk modulus 171 GPa, shear modulus 74.5 GPa, Young's modulus 195 GPa, Poisson's ratio 0.31.", "Held at the hybrid's lattice and not its own, and with its atoms relaxed, r²SCAN+rVV10 gives a bulk modulus of 178 GPa and a shear modulus of 72.9 GPa."]}, "run_times": {"this_calculation": ["r²SCAN+rVV10 relaxation in a fixed cell for the elastic constants, 5 runs (58 atoms, 54 k-points): from 23 s (5 steps) to 2.9 min (7 steps) on 16 vCPUs, summing to 7.4 min.", "HSE06+D3 relaxation in a fixed cell for the elastic constants, 4 runs (58 atoms, 4 k-points): from 16 s (5 steps) to 30 s (6 steps) on 16 vCPUs (AMD EPYC), summing to 88 s.", "r²SCAN+rVV10 single point for the elastic constants, 4 runs (58 atoms, 4 k-points): 19 to 25 s each on 4 vCPUs (Intel Xeon), summing to 89 s.", "r²SCAN+rVV10 single point for the elastic constants, 4 runs (58 atoms, 54 k-points): 8 to 21 s each on 16 vCPUs (AMD EPYC), summing to 58 s.", "Together these used 2.7 vCPU-hours."]}}